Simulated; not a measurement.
{"formula": "C15H13N5O2", "space_group": "Pc", "property": "spin–orbit splittings at the band edges", "method": {"name": "r²SCAN with spin–orbit coupling", "program": "dft", "known_error": "In our tests on 11 semiconductors with no atom heavier than tellurium, r²SCAN's split-off energies were typically 5% under the measured ones (in Carrier and Wei, arXiv:cond-mat/0403409), while its gaps are usually too narrow, and its spin splittings have had only one test against measurement (Sakano et al., arXiv:1205.3005)."}, "notes": ["The bands, and so the gap, were made self-consistent with spin–orbit coupling, with no atom moved.", "Coordinates of k are in the reciprocal axes of the conventional cell.", "The remaining notes are on the crystal's structure and ground state.", "In a crystal of molecules, the gap in r²SCAN+rVV10 was typically 35 to 45% narrower than by G₀W₀ in our tests."], "values": {"r²SCAN_gap_without_the_coupling_eV": 2.76, "r²SCAN_gap_with_the_coupling_eV": 2.76, "valence_top_at": "zone-boundary point k = (0.5, 0.5, 0)", "conduction_bottom_at": "Γ", "valence_spin_splitting_meV": 0, "conduction_spin_splitting_meV": 0, "conduction_spin_splitting_coefficient_α_eV_Å": "under 0.05"}, "structure": {"cell": {"a": 10.338, "b": 4.401, "c": 15.752, "beta": 106.68}, "sites": [["C", "2a", 0, 0.0106, 0], ["C", "2a", 0.0002, 0.1162, 0.1505], ["C", "2a", 0.055, 0.1588, 0.0807], ["C", "2a", 0.1849, 0.4641, 0.398], ["C", "2a", 0.1904, 0.3791, 0.8209], ["C", "2a", 0.2844, 0.2633, 0.4414], ["C", "2a", 0.2952, 0.417, 0.7837], ["C", "2a", 0.39, 0.2188, 0.4038], ["C", "2a", 0.3948, 0.3766, 0.3272], ["C", "2a", 0.5167, 0.2061, 0.159], ["C", "2a", 0.5733, 0.3734, 0.2466], ["C", "2a", 0.7259, 0.4465, 0.5481], ["C", "2a", 0.8347, 0.2322, 0.5601], ["C", "2a", 0.8914, 0.1823, 0.4904], ["C", "2a", 0.8905, 0.0779, 0.6411], ["H", "2a", 0.0422, 0.0431, 0.9453], ["H", "2a", 0.0408, 0.234, 0.2129], ["H", "2a", 0.1407, 0.31, 0.0893], ["H", "2a", 0.0994, 0.5017, 0.4235], ["H", "2a", 0.1093, 0.2236, 0.7901], ["H", "2a", 0.2822, 0.1442, 0.5011], ["H", "2a", 0.3006, 0.2915, 0.7256], ["H", "2a", 0.5432, 0.1767, 0.0336], ["H", "2a", 0.5572, 0.3825, 0.7363], ["H", "2a", 0.6816, 0.3301, 0.2718], ["H", "2a", 0.693, 0.4317, 0.9851], ["H", "2a", 0.7667, 0.2658, 0.6922], ["H", "2a", 0.8485, 0.3016, 0.4285], ["O", "2a", 0.4298, 0.0087, 0.1483], ["O", "2a", 0.841, 0.1156, 0.7108], ["N", "2a", 0.4999, 0.0309, 0.4282], ["N", "2a", 0.5108, 0.2756, 0.3124], ["N", "2a", 0.571, 0.0652, 0.3731], ["N", "2a", 0.5715, 0.2884, 0.0944], ["N", "2a", 0.671, 0.5011, 0.1107]], "relaxed_in": "r²SCAN+rVV10", "starting_structure": "a measured one from the Crystallography Open Database"}, "ground_state": {"method": "r²SCAN+rVV10", "program": "dft", "energy_above_hull_meV_per_atom": 262, "magnetic_order": "none"}, "notes_on_the_results": {"notes": ["Without the coupling, neither edge is a threefold level that lies clear of the other bands, so no split-off energy is given.", "Spins at the valence edge: the band's two branches lie within 1 meV of each other. At the zone-boundary point k = (0.5, 0.5, 0) the level is fourfold, or nearly, so no one linear coefficient describes it.", "Spins at the conduction edge: the band's two branches lie within 1 meV of each other. Near Γ they have no splitting that is linear in k, or one with a coefficient under 0.05 eV Å.", "The remaining notes are on the crystal's structure and ground state.", "Its volume ends 5% smaller than in the measured structure from which it began. The calculation leaves out thermal and zero-point expansion."]}, "run_times": {"this_property": ["r²SCAN single point, 2 runs (70 atoms): 6 s (16 k-points) and 51 s (60 k-points) on 16 vCPUs.", "r²SCAN single point with band energies, 2 runs (70 atoms, 16 k-points): 26 s (bands at 21 k-points) and 51 s (bands at 45 k-points) on 16 vCPUs (Intel Xeon).", "r²SCAN+SOC single point with band energies (70 atoms, 16 k-points, with a search for the band edges over many further k-points): 1.8 min on 16 vCPUs (AMD EPYC).", "Together these used 64 vCPU-minutes."]}}